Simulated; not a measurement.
{"formula": "MgCd2S3", "space_group": "Cmc2_1", "property": "piezoelectric response", "method": {"name": "r²SCAN, from the Berry phases and stresses of strained cells, the Born charges and the vibrations at Γ, at 0 K", "program": "dft", "known_error": "In our tests of r²SCAN on three crystals like wurtzite, d₃₃ was 2 to 20% from the measured one, and a soft crystal's coefficients, or those whose electrons' and atoms' parts largely cancel, can be much further off."}, "notes": ["The coefficients are the independent ones of one domain, in Voigt's notation, with x along a and y in the plane of a and b. e is for a held strain, and d for a free crystal.", "The remaining notes are on the crystal's structure and ground state.", "The gap in r²SCAN is typically 20 to 30% too narrow, by our tests."], "values": {"largest_longitudinal_e_C_per_m2": 0.48, "largest_longitudinal_d_pC_per_N": 9.8, "largest_shear_d_pC_per_N": 14.3, "size_of_hydrostatic_d_pC_per_N": 0.1, "largest_longitudinal_g_mV_m_per_N": 122, "largest_thickness_coupling_k2_percent": 3.2, "largest_shear_thickness_coupling_k2_percent": 6.0, "largest_clamped_film_e31f_C_per_m2": 0.47, "largest_harvesting_figure_GPa": 2.9, "e_C_per_m2": {"e15": -0.2, "e24": -0.2, "e31": -0.24, "e32": -0.24, "e33": 0.48}, "d_pC_per_N": {"d15": -12.7, "d24": -12.7, "d31": -4.9, "d32": -5.0, "d33": 9.8}, "elastic_constants_GPa": {"C11": 85.8, "C12": 50.9, "C13": 43.8, "C22": 85.8, "C23": 44.1, "C33": 92.8, "C44": 16.1, "C55": 16.0, "C66": 17.5}}, "structure": {"cell": {"a": 12.341, "b": 7.125, "c": 6.669}, "sites": [["Mg", "4a", 0, 0.1645, 0], ["Cd", "8b", 0.1652, 0.3313, 0.4989], ["S", "4a", 0, 0.1559, 0.3675], ["S", "8b", 0.1617, 0.3289, 0.8817]], "relaxed_in": "r²SCAN", "starting_structure": "a calculated one from the Alexandria database"}, "ground_state": {"method": "r²SCAN", "program": "dft", "energy_above_hull_meV_per_atom": 8, "magnetic_order": "none"}, "notes_on_the_results": {"notes": ["The longitudinal e is largest in size along c, at +0.48 C/m². Of that, −0.58 comes from the electrons with the atoms held, and +1.06 from the atoms' shifts, to which the vibration at 242 cm⁻¹ (81% S and 14% Cd, by kinetic energy) gives +0.61.", "A plate's most nearly longitudinal thickness vibration has a coupling k² of up to 3.2%, with the plate's normal along c. Along it, the static permittivity with the cell held is 8.3, and the stiffness against stretching is 93 GPa. A shear thickness vibration's k² is up to 6.0%, with the normal along (x, y, z) = (0.00, 0.53, 0.85). Its motion is along (x, y, z) = (0.00, 0.89, −0.47), with an e of 0.31 C/m² in size and a stiffness at zero field of 21.1 GPa. The static permittivity along that normal is 8.2.", "In a film that its substrate holds in the plane, the transverse coefficient e₃₁,f, which is the charge on its faces for a stretch in the plane, is up to 0.47 C/m² in size, with the film's normal along c. With that normal, e₃₁,f is −0.47 C/m² for any stretch in the plane. Of the −0.47, +0.56 comes from the electrons with the atoms held, and −1.03 from the atoms' shifts, to which the vibration at 242 cm⁻¹ (81% S and 14% Cd, by kinetic energy) gives −0.76. The harvesting figure e₃₁,f²/ε is up to 2.9 GPa, with the normal along c, where the film's relative permittivity is 8.6.", "In size, the largest longitudinal d is 9.8 pC/N, along c. The largest voltage coefficient g of a plate with electrodes on its faces, which is d over the free crystal's permittivity, both along its normal, is 122 mV m/N, along c. The largest shear coefficient of any cut is 14.3 pC/N in size, with the field along (x, y, z) = (0.00, 0.51, 0.86), and the shear in a plane that contains the field. The hydrostatic coefficient, which is the polarisation that an equal pressure on all sides gives, is 0.1 pC/N in size. For a field along the polar axis, in whichever sense gives the larger result, the least of the three principal strain coefficients is −5.0 pC/N."]}, "run_times": {"this_property": ["r²SCAN DFPT Γ-point phonons, permittivity and Born charges with their ground state (12 atoms, 72 k-points, further k-points of its own for the field's response): 56 s on 16 vCPUs (AMD EPYC).", "r²SCAN single point with Berry-phase polarisation, 7 runs (12 atoms, 4×4×4 k-mesh): 36 to 61 s each on 4 vCPUs (AMD EPYC), summing to 5.8 min.", "Together these used 38 vCPU-minutes."]}}